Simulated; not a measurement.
{"formula": "LuC2", "space_group": "I4/mmm", "property": "relaxed structure and ground state", "method": {"name": "revPBE", "program": "dft", "in_general": "The crystal is relaxed with density functional theory in a plane-wave PAW code, using revPBE, a GGA functional, with spin. DFT starts from a learned potential's guess (PET-MAD or PET-OMat) where that lies near the starting structure, and from the starting structure too where the guess goes far. A few collinear magnetic orders are tried wherever a moment survives, and the relaxation keeps the starting symmetry unless such an order lowers it. All this is at 0 K, for perfectly ordered crystals, without zero-point energy, spin–orbit coupling, a Hubbard U or long-range dispersion forces."}, "values": {"volume_Å3_per_atom": 13.12, "density_g_per_cm3": 8.39, "formation_energy_eV_per_atom": -0.123, "band_gap_eV": 0.0, "magnetic_order": "none"}, "structure": {"cell": {"a": 3.602, "c": 6.071}, "sites": [["Lu", "2a", 0, 0, 0], ["C", "4e", 0, 0, 0.3921]], "relaxed_in": "revPBE", "starting_structure": "a calculated one from the Materials Project", "before_relaxation": {"space_group": "I4/mmm", "cell": {"a": 3.566, "c": 6.058}, "sites": [["Lu", "2a", 0, 0, 0], ["C", "4e", 0, 0, 0.3921]]}}, "notes_on_the_results": {"notes": ["Relaxed LuC₂: space group I4/mmm, 3 atoms in the primitive cell, 13.12 Å³ per atom, 8.39 g/cm³", "Neighbours: Lu has 10 C (2 at 2.38 and 8 at 2.63 Å) and 4 Lu at 3.60 Å. C has 1 C at 1.31 Å and 5 Lu (1 at 2.38 and 4 at 2.63 Å).", "Formation energy: −0.123 eV per atom, from hcp Lu (space group P6_3/mmc) and graphite (space group P6_3/mmc).", "Magnetism: no moments. No lower state came from starting with parallel spins.", "Band gap (revPBE): none, so it is a metal. The density of states at the Fermi level, averaged over about 0.1 eV, is 0.24 per eV per atom."]}, "run_times": {"this_calculation": ["revPBE single point, 4 runs (3 atoms): from 3 s (800 k-points, light settings) to 4 s (800 k-points, spin-polarised, light settings) on 4 vCPUs (AMD EPYC), summing to 15 s.", "revPBE relaxation, 2 runs (3 atoms, 6 steps): 8 s (972 k-points) and 11 s (5,488 k-points) on 4 vCPUs (AMD EPYC).", "revPBE single point with band energies (3 atoms, 1,152 k-points, bands at 463 k-points): 10 s on 4 vCPUs (AMD EPYC).", "Together these used 2.9 vCPU-minutes."]}}